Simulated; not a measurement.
{"formula": "KEuI3", "space_group": "Cmcm", "property": "refractive index and optical absorption", "method": {"name": "r²SCAN+rVV10 by independent particles, moved to HSE06's gap, without excitons, local fields, phonons or spin–orbit coupling", "program": "dft", "known_error": "We have no test on magnets, and in our tests on 54 other crystals with direct gaps over 1.2 eV, it missed the refractive index measured below the gap by 3% on average."}, "notes": ["Spin–orbit coupling, which is left out, narrows the band gap by an estimated 0.29 eV, and may move the onsets by as much.", "The onsets share the error of HSE06's gap. In our tests on three rock-salt chalcogenides of divalent europium, HSE06's gap was 1 to 1.5 eV narrower than the measured one, and we have no test on its other compounds.", "Coordinates of k are in the reciprocal axes of the conventional cell.", "The remaining notes are on the crystal's structure and ground state.", "r²SCAN can make the volume of a compound of divalent Eu 5% too small.", "r²SCAN puts europium's filled 4f states too high, so the real gap may be much wider than r²SCAN's.", "With spin–orbit coupling a gap in r²SCAN+rVV10 is usually too narrow, so it needn't be nearer the real one than the gap without.", "r²SCAN+rVV10 can choose the wrong magnetic order, or give one to a crystal that really has none."], "caution": "Some of these results are doubtful; see the notes after them.", "structure": {"cell": {"a": 4.646, "b": 15.145, "c": 11.854}, "sites": [["K", "4c", 0, 0.2492, 0.25], ["Eu", "4a", 0, 0, 0], ["I", "4c", 0, 0.9201, 0.25], ["I", "8f", 0, 0.359, 0.5622]], "relaxed_in": "r²SCAN+rVV10", "starting_structure": "a calculated one, made by putting other elements into a structure from the Materials Project or the Crystallography Open Database and relaxing it with the learned potential PET-OMat"}, "values": {"refractive_index_at_long_wavelengths": 1.82, "electronic_permittivity": 3.32, "refractive_index_at_589_nm": 1.87, "refractive_index_at_589_nm_by_polarisation": {"along a": 1.89, "along b": 1.85, "along c": 1.86}, "birefringence_at_long_wavelengths": 0.027, "birefringence_at_589_nm": 0.041, "abbe_number": 23, "onset_of_direct_absorption_at_1_per_μm_eV": 3.18, "onset_above_band_gap_eV": 0.07, "onset_of_direct_absorption_at_10_per_μm_eV": 4.03, "direct_absorption_at_589_nm_per_μm": 0, "efficiency_of_an_ideal_solar_cell_0.5_μm_thick_by_direct_absorption_percent": 2.8}, "ground_state": {"method": "r²SCAN+rVV10", "program": "dft", "energy_above_hull_meV_per_atom": 5, "magnetic_order": "ferromagnetic", "kind_of_order_is_decided_in_this_method": false}, "notes_on_the_results": {"notes": ["Every transition is moved up by 2.08 eV, which makes the least direct gap 3.13 eV, as in HSE06. That is also its band gap, to within 0.02 eV.", "The transition across r²SCAN+rVV10's least direct gap, at the zone-boundary point k = (0, 1, 0), is weak: its Kane energy 2|p|²/m is 0.14 eV, as a mean over polarisations (0.43 along a, 0.00 along b and 0.00 along c). That is summed over the 3 transitions within about 0.03 eV of the lowest. No transition at that point up to 3.0 eV higher has a mean Kane energy of 1 eV.", "Some polarisation reaches 1 per μm at 3.15 eV, and at 3.86 eV all of them do, a spread of 0.71 eV. By axis, it is first reached at 3.15 eV along a, 3.29 eV along b and 3.86 eV along c.", "Up to 10 eV, the mean ε₂, smoothed by 0.1 eV, has peaks of 0.47 at 3.5 eV, 0.88 at 4.1 eV, 0.35 at 5.6 eV and 6.5 at 9.2 eV.", "Sunlight (AM1.5G) offers 1.3 mA/cm² above the band gap of 3.12 eV, of which a film 500 nm thick on a mirror, with no reflection at its front, absorbs 1.1. With only the radiative loss of a perfect absorber with that gap, a film's efficiency would be 2.8%. That is as uncertain as the absorption near the edge.", "The shift exceeds the gap that it corrects, so the strength of the absorption near the edge is uncertain. Where that absorption is strong, the index is uncertain too, even at long wavelengths. In a magnet one shift for all transitions is crude, and those within an ion's own shell, which colour many such crystals, are missing. If p, d or f levels of I form a band edge, spin–orbit coupling mixes them, which can brighten a weak or forbidden transition, though not one that parity forbids, and can shrink the spread between polarisations. r²SCAN+rVV10 misplaces the f levels of Eu, so the transitions from or to them are unreliable.", "The remaining notes are on the crystal's structure and ground state.", "The magnetic order is undecided, since the lowest states are too close to rank with confidence.", "The gap depends on the order: in r²SCAN+rVV10 and on the same k-points, another state, with opposed spins and no net moment, has a gap that is 0.12 eV wider."]}, "run_times": {"this_property": ["HSE06 single point with band energies (10 atoms, 24 k-points, bands at 3 k-points, spin-polarised): 63 s on 16 vCPUs (Intel Xeon).", "r²SCAN+rVV10 single point with independent-particle optics (10 atoms, 96 k-points, 178 bands, k·p interpolation between the k-points, spin-polarised): 1.7 min on 16 vCPUs (Intel Xeon).", "r²SCAN+rVV10 single point with independent-particle optics (10 atoms, 96 k-points, 1 k-point for the optics, 43 empty bands, spin-polarised): 91 s on 16 vCPUs (Intel Xeon).", "Together these used 68 vCPU-minutes."]}}